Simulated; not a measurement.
{"material": "amorphous Fe₆₁B₃₁Zr₈", "nominal_atomic_percent": {"B": 31.0, "Fe": 61.0, "Zr": 8.0}, "how_its_cells_were_made": "The learned potential PET-OMat-S 1.0 cooled 4 melts of about 100 atoms (starting temperature 2400 to 3400 K) at 66 to 93 K/ps, with its pressure corrected to DFT's, to 45% of their starting temperature, and then to 300 K in a few ps. VASP, in r²SCAN at one k-point, with collinear spin from a ferromagnetic start, then relaxed each glass's atoms and volume at 0 K. So fast a quench leaves more disorder than a real glass has, and the composition may really crystallise or unmix.", "cell": "Number 1 of 4. One cell's values scatter about the glass's.", "atoms_in_the_cell": {"B": 30, "Fe": 60, "Zr": 8}, "structure": {"method": "A learned potential's quench, relaxed in r²SCAN by VASP.", "cubic_cell_side_angstrom": 10.133, "positions_angstrom": {"B": [[2.02, 4.88, 5.41], [8.04, 1.63, 3.75], [8.86, 4.35, 0.4], [8.33, 6.79, 7.94], [9.58, 1.11, 9.48], [2.96, 9.77, 4.79], [0.44, 4.87, 6.43], [8.47, 5.03, 7.27], [9.1, 8.39, 5.23], [1.91, 5.88, 1.07], [1.35, 2.9, 2.86], [10.04, 9.56, 9.14], [1.78, 7.07, 2.37], [4.89, 3.01, 6.3], [5.89, 9.57, 9.6], [0.27, 1.56, 5.56], [2.72, 3.89, 9.09], [2.84, 2.24, 9.57], [8.91, 2.48, 4.91], [0.12, 5.42, 4.73], [0.16, 8.12, 2.03], [6.26, 3.2, 9.16], [6.82, 5.16, 2.41], [5.32, 6.29, 8.82], [5.84, 4.07, 5.35], [3.47, 9.61, 1.44], [2.27, 8.25, 4.78], [5.3, 4.21, 2.16], [7.19, 6.79, 5.16], [6.39, 10.0, 5.72]], "Fe": [[1.64, 6.99, 6.29], [0.47, 7.32, 4.01], [6.85, 3.65, 7.25], [3.98, 0.48, 9.9], [2.07, 1.38, 4.37], [5.99, 7.2, 2.19], [8.53, 0.32, 5.47], [9.15, 6.52, 6.04], [6.73, 2.09, 5.51], [10.08, 10.03, 1.14], [4.01, 0.39, 3.21], [7.09, 8.55, 4.06], [3.74, 5.7, 2.03], [8.36, 6.55, 3.46], [9.21, 7.77, 9.72], [1.45, 5.04, 3.11], [4.11, 5.23, 6.02], [2.35, 5.22, 7.56], [0.05, 0.78, 7.47], [5.73, 5.66, 4.09], [7.96, 9.82, 9.91], [0.76, 9.63, 5.27], [4.76, 4.4, 8.2], [10.1, 1.39, 3.33], [9.78, 8.46, 7.34], [4.5, 0.91, 5.71], [3.83, 7.11, 7.7], [6.44, 6.12, 6.91], [3.31, 5.74, 9.71], [6.31, 0.6, 3.7], [9.39, 3.03, 6.9], [6.24, 1.4, 0.0], [5.24, 1.99, 2.04], [4.72, 1.88, 8.08], [0.84, 2.82, 8.94], [9.27, 9.34, 3.4], [2.96, 6.35, 4.24], [8.04, 8.43, 1.63], [0.66, 3.44, 4.8], [7.94, 1.24, 1.78], [4.43, 3.3, 0.26], [7.39, 5.13, 9.05], [3.76, 8.05, 2.67], [2.02, 3.82, 1.02], [5.32, 9.21, 7.68], [5.79, 9.57, 1.59], [6.63, 3.29, 3.49], [4.57, 7.94, 10.11], [8.44, 2.88, 9.21], [10.1, 2.43, 0.94], [2.28, 1.39, 1.68], [1.56, 0.7, 9.52], [7.93, 6.05, 1.01], [5.59, 5.51, 0.52], [6.82, 7.67, 9.28], [10.11, 6.19, 1.52], [7.01, 3.54, 1.01], [7.94, 4.62, 5.19], [7.41, 8.36, 6.61], [1.7, 9.32, 2.86]], "Zr": [[3.72, 3.44, 3.92], [2.36, 2.74, 6.81], [2.62, 9.61, 7.26], [0.21, 5.46, 8.93], [1.84, 8.14, 0.08], [9.1, 3.96, 2.81], [7.37, 0.93, 7.77], [4.78, 8.11, 5.27]]}}, "density": {"method": "The volume that VASP's r²SCAN gave after the learned potential's quench.", "known_error": "Against 31 measured amorphous metals it was 3% high on average, and its root-mean-square error in a change was 9%.", "g_per_cm3": 7.03}}